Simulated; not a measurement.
{"material": "amorphous Be₀.₈Ta₀.₂O₁.₁₁N₀.₁₂ on Ge", "family": "amorphous insulators on silicon, germanium and other cubic channels", "design": {"channel": "Ge", "host": "Be", "guest": "Ta", "share": 0.2, "nitrogen": 0.1}, "what": "one cell of amorphous Be₀.₈Ta₀.₂O₁.₁₁N₀.₁₂", "formula": "Be48Ta12N8O66", "method": "Quenched from the melt with the learned potential PET-MAD, which also gave the vibrations, and relaxed with its cell in r²SCAN (our DFT code). The gap with vibrations is from one snapshot, so its difference from the gap at rest is noisy. A gap is at Γ. It passes over one filled level for every 20 anions, and up to as many empty ones that are spread over fewer than ten atoms. The optical permittivity is from r²SCAN in VASP.", "check_against_measurements": {"summary": "This method failed its check, against internal photoemission from one group on 12 channels and photoemission from seven groups on silicon. Between channels, a change in the insulator's conduction edge over the channel's valence edge was 0.68 eV off (root mean square), where 0.5 was allowed and predicting no change gives 0.70. A change of insulator was 0.69 eV off for electrons, against 0.64, and 0.87 for holes, against 0.92. Without silica, both were about twice as far off as predicting no change. Against internal photoemission, the conduction edges of insulators other than silica lay 0.5 eV too low on silicon, on average, and 0.5 eV too high on germanium. Barriers for holes were 0.7 eV too high on average, and Al₂O₃'s and HfO₂'s on silicon 0.9 to 2.3 eV too high. Nine of the alloy channels weren't compared, SiGe among them. The channel's gap, which the barrier for electrons subtracts, is unchecked, as are the density, the permittivity and the bonds.", "properties": {}}, "caveats": ["By our own rule, a cell is partly crystallised if its cations' strongest Bragg peak is over half a perfect crystal's. Glassy ones have 0.15 to 0.4 of it, and some lie between.", "The hybrid's gaps of these glasses can miss those of real films by about 2 eV either way. Silica's is 9.9 eV against a measured 8.9 (Afanas'ev and Stesmans, 2000)."], "quench_ps": 15.3, "partly_crystallised": false, "density_g_cm3": 4.337, "optical_permittivity_zz": 3.184, "gap_ev": {"r2scan": 4.0, "hse06": 5.03, "dielectric_dependent_pbe0": 6.351, "dielectric_dependent_pbe0_with_vibrations": 6.081}, "cations": {"Be": {"anions_around": 3.458, "median_bond_angstrom": 1.593}, "Ta": {"anions_around": 5.583, "median_bond_angstrom": 1.977}}, "largest_force_left_ev_angstrom": 0.029, "structure_from_learned_potential": {"lattice_angstrom": [[11.312, 0.0, 0.0], [0.0, 11.312, 0.0], [0.0, 0.0, 11.312]], "sites_fractional": [["Be", 0.4597, 0.519, 0.9008], ["O", 0.7454, 0.6218, 0.3276], ["O", 0.3025, 0.3389, 0.1535], ["Be", 0.1849, 0.2409, 0.6392], ["N", 0.2419, 0.0795, 0.8371], ["O", 0.4561, 0.0456, 0.7446], ["O", 0.7132, 0.2431, 0.3183], ["O", 0.8596, 0.4416, 0.352], ["Be", 0.7027, 0.9001, 0.455], ["Be", 0.3738, 0.3191, 0.8835], ["O", 0.9669, 0.8103, 0.1074], ["Be", 0.564, 0.4428, 0.523], ["Be", 0.7615, 0.7228, 0.8704], ["Ta", 0.3879, 0.0477, 0.9129], ["O", 0.4957, 0.5375, 0.4574], ["O", 0.1377, 0.9382, 0.2343], ["Ta", 0.9713, 0.3838, 0.7152], ["Be", 0.7847, 0.5493, 0.4376], ["O", 0.5814, 0.6801, 0.1662], ["Ta", 0.4228, 0.0625, 0.2285], ["Be", 0.2171, 0.481, 0.9437], ["O", 0.4654, 0.1137, 0.5336], ["O", 0.6838, 0.1869, 0.5407], ["Be", 0.7426, 0.8869, 0.7001], ["Be", 0.018, 0.245, 0.4874], ["O", 0.6398, 0.2167, 0.7647], ["O", 0.9234, 0.0553, 0.1842], ["Be", 0.5723, 0.5326, 0.1402], ["Be", 0.665, 0.452, 0.0021], ["Be", 0.4136, 0.2372, 0.5775], ["O", 0.9886, 0.3744, 0.5545], ["O", 0.7526, 0.0272, 0.7209], ["O", 0.0984, 0.2667, 0.7467], ["O", 0.9765, 0.8007, 0.3228], ["Ta", 0.7957, 0.2864, 0.4442], ["Ta", 0.3744, 0.7322, 0.9191], ["Be", 0.3723, 0.0116, 0.4865], ["O", 0.699, 0.3554, 0.9126], ["Be", 0.4708, 0.8243, 0.3636], ["O", 0.6318, 0.0387, 0.936], ["Be", 0.7303, 0.5016, 0.6256], ["O", 0.082, 0.4137, 0.2415], ["O", 0.3151, 0.5703, 0.9206], ["Be", 0.002, 0.711, 0.2113], ["Be", 0.5138, 0.8345, 0.5667], ["O", 0.4907, 0.3441, 0.5865], ["Ta", 0.599, 0.0952, 0.6423], ["Be", 0.6257, 0.1884, 0.224], ["Be", 0.5105, 0.4096, 0.7033], ["O", 0.8018, 0.6051, 0.5643], ["O", 0.0917, 0.9498, 0.9772], ["O", 0.1315, 0.6429, 0.2405], ["Be", 0.9566, 0.3676, 0.2787], ["Be", 0.1388, 0.7779, 0.7852], ["Be", 0.4679, 0.5592, 0.3298], ["O", 0.8805, 0.2492, 0.8077], ["Be", 0.1695, 0.2263, 0.8731], ["Ta", 0.8973, 0.1097, 0.7137], ["Be", 0.6854, 0.7412, 0.0951], ["O", 0.0316, 0.5192, 0.7829], ["Be", 0.0289, 0.8252, 0.9873], ["O", 0.1422, 0.2023, 0.5177], ["O", 0.472, 0.8865, 0.9183], ["Be", 0.9861, 0.8764, 0.6774], ["O", 0.504, 0.6496, 0.8412], ["Be", 0.1518, 0.0697, 0.5027], ["O", 0.2612, 0.8077, 0.8301], ["O", 0.9304, 0.5917, 0.1662], ["Be", 0.8417, 0.6957, 0.6524], ["O", 0.9536, 0.2464, 0.3608], ["O", 0.3294, 0.0601, 0.3582], ["Be", 0.8074, 0.5257, 0.248], ["Be", 0.7829, 0.3326, 0.1278], ["O", 0.4822, 0.2251, 0.2248], ["Be", 0.6718, 0.7249, 0.2853], ["Be", 0.5376, 0.6347, 0.7104], ["O", 0.4448, 0.4099, 0.8165], ["N", 0.4484, 0.2067, 0.9423], ["O", 0.1111, 0.181, 0.2099], ["Ta", 0.8777, 0.9038, 0.2277], ["O", 0.703, 0.4245, 0.4986], ["N", 0.399, 0.694, 0.3154], ["O", 0.0492, 0.9936, 0.45], ["O", 0.1891, 0.8224, 0.4346], ["Be", 0.0666, 0.5334, 0.1683], ["O", 0.105, 0.8083, 0.6565], ["N", 0.3212, 0.0439, 0.0864], ["O", 0.9109, 0.2985, 0.1574], ["O", 0.5389, 0.4969, 0.0103], ["O", 0.6337, 0.9166, 0.586], ["O", 0.762, 0.6814, 0.0001], ["Be", 0.1869, 0.8728, 0.5673], ["Be", 0.6062, 0.9115, 0.8899], ["O", 0.1184, 0.4836, 0.0402], ["O", 0.6196, 0.8233, 0.3741], ["Be", 0.8243, 0.5816, 0.0753], ["Be", 0.7487, 0.3195, 0.7912], ["Be", 0.1152, 0.0081, 0.8517], ["O", 0.0446, 0.7397, 0.8798], ["O", 0.4288, 0.8873, 0.4774], ["O", 0.4894, 0.4688, 0.2335], ["Be", 0.429, 0.3509, 0.204], ["Be", 0.4162, 0.623, 0.5252], ["O", 0.8154, 0.9595, 0.3994], ["O", 0.5984, 0.052, 0.2455], ["O", 0.1092, 0.1917, 0.9963], ["O", 0.2422, 0.3443, 0.9176], ["O", 0.5958, 0.5158, 0.6723], ["O", 0.3132, 0.2176, 0.6648], ["Ta", 0.2402, 0.6805, 0.3666], ["O", 0.4703, 0.8878, 0.2295], ["Ta", 0.1503, 0.3248, 0.1089], ["Ta", 0.1485, 0.0425, 0.1129], ["O", 0.8456, 0.6581, 0.7864], ["Be", 0.9728, 0.6361, 0.8264], ["Be", 0.3124, 0.0804, 0.698], ["O", 0.4817, 0.7115, 0.6135], ["N", 0.9043, 0.1536, 0.5499], ["Be", 0.0862, 0.8912, 0.3599], ["O", 0.6813, 0.2312, 0.0986], ["N", 0.7388, 0.4744, 0.123], ["Be", 0.6144, 0.9166, 0.2433], ["O", 0.8026, 0.4147, 0.7075], ["Be", 0.4468, 0.7484, 0.1827], ["N", 0.0122, 0.9986, 0.7527], ["Be", 0.9619, 0.1849, 0.2234], ["Be", 0.918, 0.0305, 0.4644], ["O", 0.6899, 0.8297, 0.8195], ["O", 0.2781, 0.6012, 0.5031], ["N", 0.7267, 0.8482, 0.1787], ["O", 0.2518, 0.0006, 0.5805], ["O", 0.3595, 0.7475, 0.0781], ["O", 0.8598, 0.8329, 0.6424], ["Ta", 0.6159, 0.2016, 0.9447]]}, "structure_after_r2scan": {"lattice_angstrom": [[11.217, -0.109, -0.069], [-0.109, 11.37, -0.166], [-0.069, -0.166, 11.328]], "sites_fractional": [["Be", 0.4582, 0.5197, 0.9], ["O", 0.7444, 0.6217, 0.3294], ["O", 0.3028, 0.3377, 0.1533], ["Be", 0.1866, 0.2388, 0.6417], ["N", 0.2428, 0.0797, 0.8389], ["O", 0.4563, 0.0414, 0.7438], ["O", 0.7133, 0.2399, 0.3195], ["O", 0.8602, 0.4444, 0.353], ["Be", 0.7055, 0.8981, 0.457], ["Be", 0.3744, 0.3176, 0.8778], ["O", 0.9656, 0.8103, 0.104], ["Be", 0.5596, 0.4395, 0.5166], ["Be", 0.7597, 0.7232, 0.8715], ["Ta", 0.3894, 0.047, 0.9132], ["O", 0.4914, 0.5358, 0.4582], ["O", 0.1343, 0.9422, 0.232], ["Ta", 0.9718, 0.3836, 0.7161], ["Be", 0.7843, 0.5481, 0.4362], ["O", 0.5789, 0.6775, 0.1678], ["Ta", 0.4229, 0.0583, 0.2311], ["Be", 0.2156, 0.4772, 0.9425], ["O", 0.4653, 0.1138, 0.5363], ["O", 0.686, 0.1847, 0.5413], ["Be", 0.7472, 0.8909, 0.7047], ["Be", 0.0211, 0.2452, 0.4885], ["O", 0.6394, 0.2165, 0.7635], ["O", 0.9169, 0.0577, 0.1856], ["Be", 0.5726, 0.5304, 0.1415], ["Be", 0.6621, 0.4532, 0.0016], ["Be", 0.4128, 0.2356, 0.5812], ["O", 0.9956, 0.3759, 0.557], ["O", 0.7601, 0.0318, 0.7203], ["O", 0.0932, 0.2582, 0.7452], ["O", 0.9764, 0.8008, 0.3191], ["Ta", 0.7954, 0.2863, 0.4463], ["Ta", 0.3736, 0.7307, 0.9196], ["Be", 0.3727, 0.009, 0.4877], ["O", 0.7007, 0.3589, 0.9116], ["Be", 0.4727, 0.8229, 0.3652], ["O", 0.6312, 0.0429, 0.9344], ["Be", 0.7305, 0.5002, 0.6235], ["O", 0.083, 0.4189, 0.243], ["O", 0.3126, 0.5686, 0.9174], ["Be", 0.0021, 0.7135, 0.2065], ["Be", 0.5136, 0.8344, 0.57], ["O", 0.4889, 0.3448, 0.5842], ["Ta", 0.6015, 0.0929, 0.6419], ["Be", 0.6242, 0.188, 0.2221], ["Be", 0.5119, 0.4129, 0.7013], ["O", 0.8049, 0.6018, 0.564], ["O", 0.089, 0.9517, 0.9765], ["O", 0.1317, 0.6468, 0.2342], ["Be", 0.9575, 0.3704, 0.2825], ["Be", 0.1391, 0.7776, 0.7818], ["Be", 0.4672, 0.558, 0.3305], ["O", 0.8802, 0.2547, 0.8105], ["Be", 0.1689, 0.2229, 0.874], ["Ta", 0.9073, 0.1155, 0.7139], ["Be", 0.681, 0.7377, 0.0949], ["O", 0.0313, 0.5191, 0.7898], ["Be", 0.0277, 0.827, 0.9854], ["O", 0.1476, 0.2032, 0.5165], ["O", 0.474, 0.8857, 0.922], ["Be", 0.9866, 0.8766, 0.6766], ["O", 0.5049, 0.6498, 0.8432], ["Be", 0.1565, 0.0711, 0.4992], ["O", 0.2625, 0.8069, 0.8301], ["O", 0.9296, 0.5924, 0.1645], ["Be", 0.8403, 0.6956, 0.6535], ["O", 0.9541, 0.2502, 0.3623], ["O", 0.3292, 0.0554, 0.3603], ["Be", 0.808, 0.5276, 0.2484], ["Be", 0.7821, 0.3367, 0.1288], ["O", 0.481, 0.2223, 0.2287], ["Be", 0.672, 0.7232, 0.2864], ["Be", 0.54, 0.6368, 0.7122], ["O", 0.4451, 0.4098, 0.8134], ["N", 0.4488, 0.2078, 0.9405], ["O", 0.1093, 0.1843, 0.2104], ["Ta", 0.878, 0.9048, 0.2271], ["O", 0.6985, 0.4235, 0.4947], ["N", 0.3986, 0.6915, 0.316], ["O", 0.0514, 0.9938, 0.4474], ["O", 0.1902, 0.8242, 0.4314], ["Be", 0.0654, 0.5342, 0.1665], ["O", 0.1056, 0.8094, 0.6539], ["N", 0.3214, 0.0442, 0.0871], ["O", 0.9096, 0.2998, 0.1591], ["O", 0.5355, 0.4957, 0.0104], ["O", 0.6357, 0.9167, 0.5873], ["O", 0.7573, 0.6779, 0.9995], ["Be", 0.1864, 0.8742, 0.5654], ["Be", 0.6074, 0.9127, 0.8925], ["O", 0.1169, 0.4803, 0.0396], ["O", 0.6204, 0.8217, 0.3754], ["Be", 0.8212, 0.582, 0.0751], ["Be", 0.7493, 0.3194, 0.7902], ["Be", 0.1155, 0.0081, 0.8534], ["O", 0.0434, 0.7432, 0.8759], ["O", 0.4292, 0.8853, 0.4798], ["O", 0.4916, 0.4663, 0.2347], ["Be", 0.4304, 0.3471, 0.2055], ["Be", 0.4139, 0.6222, 0.5272], ["O", 0.8168, 0.9587, 0.3999], ["O", 0.6005, 0.0513, 0.2378], ["O", 0.1066, 0.191, 0.9961], ["O", 0.2425, 0.3423, 0.9143], ["O", 0.5986, 0.5193, 0.6745], ["O", 0.3153, 0.2169, 0.6721], ["Ta", 0.2388, 0.6802, 0.3657], ["O", 0.4699, 0.8851, 0.233], ["Ta", 0.1483, 0.326, 0.1098], ["Ta", 0.1476, 0.0453, 0.1137], ["O", 0.8421, 0.6571, 0.7859], ["Be", 0.9699, 0.6363, 0.8269], ["Be", 0.3144, 0.0788, 0.6996], ["O", 0.4828, 0.712, 0.6161], ["N", 0.9078, 0.1543, 0.5491], ["Be", 0.0874, 0.8912, 0.3568], ["O", 0.6785, 0.2369, 0.0997], ["N", 0.736, 0.4758, 0.1242], ["Be", 0.6143, 0.9166, 0.2415], ["O", 0.8016, 0.4094, 0.7011], ["Be", 0.4448, 0.7437, 0.1842], ["N", 0.0143, 0.9999, 0.7515], ["Be", 0.9589, 0.1871, 0.2238], ["Be", 0.921, 0.0322, 0.4636], ["O", 0.694, 0.8337, 0.8226], ["O", 0.2741, 0.6034, 0.5018], ["N", 0.7257, 0.8459, 0.179], ["O", 0.2526, 0.0016, 0.5803], ["O", 0.3577, 0.7469, 0.0782], ["O", 0.8588, 0.8312, 0.6443], ["Ta", 0.6178, 0.2051, 0.9432]]}, "run_times": ["r²SCAN and HSE06 on the channel's crystal in our DFT code (8 atoms): 44 s on 16 vCPUs (Intel Xeon).", "melt, quench and vibrations of the glass with PET-MAD, 6 runs (134 atoms): 3,016 to 3,770 s each on 4 vCPUs (AMD EPYC).", "r²SCAN relaxation of the glass in our DFT code, 6 runs (134 atoms): 160 to 392 s each on 16 vCPUs (AMD EPYC, Intel Xeon).", "levels of the glass in our DFT code, once with HSE06 and twice with dielectric-dependent PBE0, 6 runs (134 atoms): 211 to 524 s each on 16 vCPUs (AMD EPYC, Intel Xeon).", "melt and quench of the insulator on the channel with PET-MAD, 10 runs (271 atoms): 754 to 2,541 s each on 16 vCPUs (AMD EPYC, Intel Xeon).", "r²SCAN relaxation of the stack in our DFT code, 10 runs (271 atoms): 244 to 403 s each on 16 vCPUs (AMD EPYC, Intel Xeon)."]}